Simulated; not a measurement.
{"formula": "TiV3N4", "space_group": "Pm-3m", "property": "Bader charges", "method": {"name": "r²SCAN, with Bader's analysis of the density", "program": "our DFT code", "known_error": "In our tests on over 100 crystals, our DFT code's and VASP's mean charges of an element differed by 0.01 e in the median, and by about 0.3 e at most, in perchlorates, where our DFT code's match a calculation with all the electrons."}, "notes": ["A Bader charge is not an oxidation state: in a salt it's usually smaller, and in an alloy it also counts how the atoms share the space.", "Our own script averages the atoms' charges, and gives any maximum of the density on a bond between two like atoms of a non-metal or metalloid to those atoms.", "Electrons between the atoms, as in an electride, count as an atom's unless the density has a maximum there.", "The remaining notes are on the crystal's structure and ground state.", "r²SCAN can give a metal moments that are too large, or that the real one lacks, and can choose the wrong order."], "caution": "The crystal's structure or ground state is in some doubt; see the notes after the results.", "values": {"mean_charges_e": {"Ti": 1.94, "V": 1.67, "N": -1.74}, "mean_basin_volumes_Å3": {"Ti": 7.3, "V": 7.7, "N": 10.6}}, "structure": {"cell": {"a": 4.18}, "sites": [["Ti", "1a", 0, 0, 0], ["V", "3c", 0, 0.5, 0.5], ["N", "1b", 0.5, 0.5, 0.5], ["N", "3d", 0.5, 0, 0]], "relaxed_in": "r²SCAN", "starting_structure": "an ordered model of a disordered alloy, made by putting other elements into a structure from the Materials Project or the Crystallography Open Database and relaxing it with the learned potential PET-OMat"}, "ground_state": {"method": "r²SCAN", "program": "our DFT code", "energy_above_hull_meV_per_atom": 70, "magnetic_order": "antiferromagnetic"}, "notes_on_the_results": {"notes": ["The remaining notes are on the crystal's structure and ground state.", "In its magnetic order, a distortion strains the crystal by up to 0.5%, which is averaged out in the structure that is given."]}, "run_times": {"this_property": ["Our DFT code, r²SCAN single point with Bader charges (16 atoms, 676 k-points, spin-polarised): 20 s on 16 vCPUs (AMD EPYC)."]}}